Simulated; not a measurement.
{"formula": "AuTlSb", "space_group": "Pna2_1", "property": "orbital make-up of the electronic states", "method": {"name": "r²SCAN+rVV10, with Löwdin's projections of the states", "program": "our DFT code", "known_error": "In our tests on 61 crystals, our DFT code and VASP agreed within 0.05 eV on a centre and 1 point on a share nine times in ten, but another choice of orbitals often changes a share by 10 to 60% of itself, and typically moves a centre by 0.1 eV, or by 0.3 for an early metal's d and 0.7 for a metal's p."}, "notes": ["Our DFT code projects the states on free atoms' orbitals, made orthogonal by Löwdin's method, and our own script averages over energy, so counts and shares are approximate.", "A shell's centre is the mean energy of the middle 80% of its filled states, over all its element's atoms, and its marks are the means around their 10% and 90% points. Its count includes its share of the bonds, so a formally empty shell has one too.", "Energies are from the Fermi level, and states are counted down to −12 eV, or −17 for Tl 6s, Tl 6p, Sb 5s and Sb 5p. A shell may have gaps between its marks, so its centre is a mean and needn't be a level. Weight in a distant band can pull a mark far out, and the centre too.", "Densities of states are of both spins, and are converged to about 5%, except beside narrow peaks and in dips. Those at the Fermi level are averaged over about 0.1 eV, so beside a steep edge they take in its tail.", "The rest of the states lies in shells that aren't named, such as most elements' outer s, or in no orbital, as between the atoms. Most metals' empty p shells aren't projected on, so their neighbours' counts and shares take in part of that weight.", "These states are calculated without spin–orbit coupling, which would split Au 5d, Sb 5p and Tl 6p."], "values": {"filled_shells": {"Au 5d": {"electrons_per_atom": 9.6, "centre_eV": -4.98, "lower_mark_eV": -6.1, "upper_mark_eV": -3.8}, "Tl 6s": {"electrons_per_atom": 1.7, "centre_eV": -6.02, "lower_mark_eV": -8.3, "upper_mark_eV": -2.1}, "Tl 6p": {"electrons_per_atom": 1.6, "centre_eV": -3.77, "lower_mark_eV": null, "upper_mark_eV": -0.5}, "Sb 5s": {"electrons_per_atom": 1.7, "centre_eV": -9.45, "lower_mark_eV": -11.5, "upper_mark_eV": -3.4}, "Sb 5p": {"electrons_per_atom": 3.4, "centre_eV": -3.29, "lower_mark_eV": -6.9, "upper_mark_eV": -0.7}}, "states_at_the_fermi_level_per_eV_per_atom": 0.18, "mean_states_per_eV_per_atom_in_ranges_from_the_fermi_level": {"−1.5 to 0 eV": 0.37, "−0.3 to 0 eV": 0.29, "0 to 0.3 eV": 0.19, "0 to 1.5 eV": 0.41}, "shares_at_the_fermi_level_percent": {"Tl 6p": 38, "Sb 5p": 34, "Au 5d": 9, "Tl 6s": 7, "Sb 5s": 5, "the rest": 8}, "states_at_the_fermi_level_per_eV_per_atom_of_its_element": {"Au 5d": 0.048, "Tl 6s": 0.035, "Tl 6p": 0.2, "Sb 5s": 0.026, "Sb 5p": 0.18}}, "structure": {"cell": {"a": 6.598, "b": 14.489, "c": 6.574}, "sites": [["Au", "4a", 0.0367, 0.1093, 0], ["Au", "4a", 0.0381, 0.3591, 0.4772], ["Tl", "4a", 0.0794, 0.7041, 0.386], ["Tl", "4a", 0.1238, 0.4657, 0.1119], ["Sb", "4a", 0.1045, 0.9281, 0.1192], ["Sb", "4a", 0.1531, 0.1812, 0.3657]], "relaxed_in": "r²SCAN+rVV10", "starting_structure": "a calculated one from the Materials Project"}, "ground_state": {"method": "r²SCAN+rVV10", "program": "our DFT code", "energy_above_hull_meV_per_atom": 0, "magnetic_order": "none"}, "notes_on_the_results": {"notes": ["Part of Tl 6p lies far down, among the s bands, which pull its lower mark down to −9.2 eV, so that isn't given as a value.", "Within 1.5 eV of the Fermi level the density of states, per eV and atom and averaged over about 0.1 eV, is highest (0.52) at +0.65 eV. Within 1.5 eV of the Fermi level it is lowest (0.16) at +0.05 eV."]}, "run_times": {"this_property": ["Our DFT code, r²SCAN+rVV10 single point with density of states (24 atoms, 108 k-points, 500-point k-mesh for the density of states): 4.7 min on 16 vCPUs (AMD EPYC)."]}}